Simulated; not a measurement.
{"formula": "Ti2Fe2CoIrAl2", "space_group": "P-4m2", "property": "electric field gradients and quadrupole couplings", "method": {"name": "r²SCAN", "program": "dft", "known_error": "These runs use's own PAW data, which differ from the ground state's."}, "notes": ["The gradients are for atoms at rest. Vzz is the tensor's principal value of largest size. A coupling is the size of eQVzz/h, for the isotope's tabulated quadrupole moment Q (Stone, IAEA, INDC(NDS)-0833, 2021). A site's number counts its element's sites in the structure's order.", "Spin–orbit coupling is left out, which can move the gradients at and beside Ir. In our tests it moved some heavy elements' by next to nothing, and Bi's in Bi₂Se₃ by over half.", "The remaining notes are on the crystal's structure and ground state.", "r²SCAN puts the magnetic metals Cr, Fe and Co too low in energy beside many of their compounds, so one that has been made can seem unstable, most of all where that element is among its competing phases.", "In an intermetallic compound, boride, carbide or silicide of a transition metal, the gap in r²SCAN can be too wide as well as too narrow."], "caution": "Some of these results are doubtful; see the notes after them.", "structure": {"cell": {"a": 4.141, "c": 5.865}, "sites": [["Ti", "2g", 0, 0.5, 0.2421], ["Fe", "1a", 0, 0, 0], ["Fe", "1c", 0.5, 0.5, 0.5], ["Co", "1b", 0.5, 0.5, 0], ["Ir", "1d", 0, 0, 0.5], ["Al", "2g", 0, 0.5, 0.7546]], "relaxed_in": "r²SCAN", "starting_structure": "a calculated one from the Open Quantum Materials Database"}, "values": {"sites": {"Ti": {"Vzz_1e21_V_per_m2": 1.4, "asymmetry": 0.87, "isotope": "49Ti", "quadrupole_coupling_size_MHz": 8.34, "highest_NQR_line_MHz": 1.64}, "Fe1": {"Vzz_1e21_V_per_m2": -1.04, "asymmetry": 0.0}, "Fe2": {"Vzz_1e21_V_per_m2": 1.26, "asymmetry": 0.0}, "Co": {"Vzz_1e21_V_per_m2": -0.35, "asymmetry": 0.0, "isotope": "59Co", "quadrupole_coupling_size_MHz": 3.56, "highest_NQR_line_MHz": 0.763}, "Ir": {"Vzz_1e21_V_per_m2": 1.6, "asymmetry": 0.0, "Vzz_axis": "along c", "isotope": "191Ir", "quadrupole_coupling_size_MHz": 31.7, "highest_NQR_line_MHz": 15.8}, "Al": {"Vzz_1e21_V_per_m2": 0.37, "asymmetry": 0.88, "isotope": "27Al", "quadrupole_coupling_size_MHz": 1.32, "highest_NQR_line_MHz": 0.356}}}, "ground_state": {"method": "r²SCAN", "program": "dft", "energy_above_hull_meV_per_atom": 11, "magnetic_order": "none"}, "notes_on_the_results": {"notes": ["By Löwdin's projections in the DFT code, Ir's d orbitals hold 8.05 electrons, and dxy + dx²−y² − (dxz + dyz)/2 − dz² is +0.01, with z along the axis of Vzz. These counts move charge from anions to cations, so they compare only between sites with like neighbours, and to about 0.03 electron. A positive imbalance makes Vzz more positive, but uneven p orbitals, which aren't counted, often outweigh it.", "The gradient at Ir is less sure than the known error says.", "Where the asymmetry is near 1, Vzz's sign and axis say little."]}, "run_times": {"this_property": ["r²SCAN single point with electric field gradients (8 atoms, 392 k-points): 28 s on 4 vCPUs (Intel Xeon).", "r²SCAN single point (8 atoms, 392 k-points): 16 s on 4 vCPUs (AMD EPYC).", "Together these used 2.9 vCPU-minutes."]}}